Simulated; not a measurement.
{"step": "C2H4* → CH2CH* + H*", "face": "NiAl(110)", "about": "Part of a network of reactions for the thermal atomic layer deposition of NiAl on itself. The slab was cut from the crystal at rev-vdW-DF2's lattice (a = 2.881 Å), and is 6.2 Å thick, with its lowest 50% of atoms held and Al and Ni outermost. In rev-vdW-DF2 it had the lowest surface energy of 8 endings of 5 low-index faces that aren't polar, each in its smallest cell, at chemical potentials midway between those of the film's equilibria with its two neighbouring solids. In rev-vdW-DF2's tests of this slab with Cl, CO and an adatom, a finer k-mesh than the energies' moved an energy of adsorption by up to 0.02 eV (1.2%), a wider cell (where the site was the same) by 0.01 eV (1.1%), and more held layers by 0.04 eV (2.9%), where the percentages are of those energies' mean size.", "method": "Plane-wave PAW DFT in our DFT code. rev-vdW-DF2 made the structures and vibrations, from starts that learned potentials proposed, and r²SCAN+rVV10, optB88-vdW and RPBE are single points on those structures. optB88-vdW is close kin to rev-vdW-DF2, so their agreement shows little, and RPBE has no dispersion, so it binds large fragments too weakly. A star marks what is adsorbed. Each fragment is alone in its cell on a clean face, where a film that grows is crowded and rough. Energies are electronic, with no zero-point energy unless they say so. The slab is Al32Ni32, with its lowest 32 atoms held, in a cell of 0.94 nm² by 22.5 Å, with a dipole correction. Its k-mesh is 2×2 shifted for structures and 3×3 for energies, which are extrapolated from a Gaussian smearing of 0.2 eV. Each energy had a search for lower electronic states. rev-vdW-DF2's also tested for a magnet, and the other methods have spin only where it found one. Wavenumbers are with the slab held still, so by the reduced mass the stretch of a bond to one of its atoms is too low, by up to about half where that atom is much the lighter. Reactants and products are each at their lowest found, and apart, from runs that aren't among those timed here. Free molecules and solids were relaxed in rev-vdW-DF2 too, in cells and meshes of their own, and each method has one cutoff for them and the slab. Atoms count as bonded within 1.22 times the sum of their covalent radii plus 0.1 Å, and hollows of different stacking aren't told apart.", "search": "The learned potential PET-MAD began 18 scans and 40 guesses with the bonds half made, and refined the lowest, which it also tried at 24 other places. Another learned potential climbed from 32 copies of the lowest tops. DFT tried 3 of the lowest paths, and a lower one may exist. Moves between sites and conformers are taken to be faster than the step. One calculator jumped between all these structures, which is the likely cause of any warning on its trajectory's energy.", "known_errors": ["Against 15 barriers of small molecules on Ru, Rh, Ir and NiAl, derived from measurements (three are those of functionals that match molecular beams, one of them RPBE), the mean absolute error was 0.41 eV (46% of the mean size) in rev-vdW-DF2, 0.50 (55%) in r²SCAN+rVV10, 0.35 (39%) in optB88-vdW and 0.16 (18%) in RPBE. On average rev-vdW-DF2 put the 7 from the gas 0.56 eV (77%) too low, the 5 splittings on the surface 0.29 eV (31%) too low and the 3 recombinations 0.28 eV (22%) too high. In rev-vdW-DF2, 29 differences between them of over 0.2 eV (0.87 on average) were 58% off, and 86% had the right sign. So rev-vdW-DF2 missed our pass mark (0.2 eV and 25%, with differences under 50% off and 85% right in sign). RPBE met it. Trends between faces are barely tested. No measured case had a halogen, a precursor or a large ligand, or was on Mo or a silicide.", "A random 162 steps were searched again on PET-MAD alone, about three times as hard and from another seed. In rev-vdW-DF2 its top was over 0.1 eV lower (about 14% of a typical barrier) in 24, and that much higher in 11. Only 10 of the lower ones were converged saddles that lead to the products, and those were at most 0.5 eV lower.", "As a test of the program alone, VASP made r²SCAN+rVV10 single points on the same structures for 1099 steps of smaller fragments without spin. Its barriers differed from our DFT code's by a mean 0.004 eV (0.6% of their mean size), and by at most 0.03."], "outcome": "The top is a saddle that was converged on DFT's forces, with a negative curvature along its mode. DFT relaxations from its two sides gave the structures before and after it. Those could stop at 0.05 eV/Å, so either may be a shelf and no true minimum.", "top_above_the_reactants_eV": {"rev-vdW-DF2": 0.9, "r²SCAN+rVV10": 0.8, "optB88-vdW": 1.01, "RPBE": 1.09, "range": "0.29 eV, 31% of their mean size (0.21 eV without RPBE)"}, "top_above_the_free_molecule_eV": {"rev-vdW-DF2": 0.4, "r²SCAN+rVV10": 0.15, "optB88-vdW": 0.57, "RPBE": 1.2, "range": "1.05 eV, 181% of their mean size (0.42 eV without RPBE)", "signs": "agree"}, "reaction_energy_eV": {"rev-vdW-DF2": 0.21, "r²SCAN+rVV10": 0.06, "optB88-vdW": 0.27, "RPBE": 0.46, "range": "0.40 eV, 160% of their mean size (0.21 eV without RPBE)", "signs": "agree"}, "rates": {"about": "By transition-state theory, at kT/h over the highest in free energy of the top and the two sides, with no tunnelling, diffusion or count of equivalent paths. Where two fragments meet, a constant is per site, and is to be multiplied by both coverages. The adsorbate's atoms vibrate harmonically on a rigid slab, with imaginary modes and those under 50 cm⁻¹ raised to that, which understates the entropy of what is loosely bound.", "°C": [200, 300, 400], "forward": {"rev-vdW-DF2_zero_point_change_to_the_top_eV": -0.18, "rev-vdW-DF2_prefactor_over_the_top_at_300_°C_per_s": "1.2e+12", "log10_rate_constant_per_s": {"rev-vdW-DF2": [4.4, 5.8, 6.7], "r²SCAN+rVV10": [5.4, 6.6, 7.5], "optB88-vdW": [3.2, 4.8, 5.9], "RPBE": [2.3, 4.1, 5.3], "range": [3.1, 2.5, 2.2], "range_without_RPBE": [2.2, 1.8, 1.6]}}, "backward": {"rev-vdW-DF2_zero_point_change_to_the_top_eV": -0.01, "rev-vdW-DF2_prefactor_over_the_top_at_300_°C_per_s": "9.1e+12", "log10_rate_constant_per_s": {"rev-vdW-DF2": [5.7, 7.0, 7.9], "r²SCAN+rVV10": [5.1, 6.5, 7.5], "optB88-vdW": [5.1, 6.5, 7.5], "RPBE": [6.3, 7.5, 8.4], "range": [1.2, 1.0, 0.9], "range_without_RPBE": [0.6, 0.5, 0.4]}}, "from_the_gas": {"about": "Of an ideal gas that is trapped at every collision, and then either leaves or takes this step, on 15 sites a nm².", "collisions_per_site_and_s_at_10_Pa": [15000.0, 14000.0, 13000.0], "log10_chance_per_collision": {"rev-vdW-DF2": [-7.0, -6.4, -5.9], "r²SCAN+rVV10": [-4.3, -4.2, -4.0], "optB88-vdW": [-8.8, -7.8, -7.1], "RPBE": [-15.5, -13.4, -11.8], "range": [11.2, 9.2, 7.8], "range_without_RPBE": [4.5, 3.6, 3.1]}}}, "in_rev-vdW-DF2": {"apart": {"C2H4*": "C to 1 Ni (×2)", "CH2CH*": "C to 1 Al and 2 Ni; C to 1 Ni", "H*": "H to 1 Al and 2 Ni"}, "along_the_path": {"before": {"eV_against_the_top_on_the_structures_mesh": -0.89, "parting_C4–H6_Å": 1.09, "bonded": "C to 1 Ni (×2)"}, "top": {"eV_against_the_top_on_the_structures_mesh": 0.0, "parting_C4–H6_Å": 1.8, "bonded": "C to 1 Ni; C to 1 Al and 2 Ni; H to 1 Ni"}, "after": {"eV_against_the_top_on_the_structures_mesh": -0.46, "parting_C4–H6_Å": 3.0, "bonded": "C to 1 Ni; C to 1 Al and 2 Ni; H to 1 Al and 2 Ni"}}, "at_the_top": {"bonds_to_the_slab_Å": {"C1–Ni(s)": [2.04], "C4–Ni(s)": [1.99, 2.06], "C4–Al(s)": [2.2], "H6–Ni(s)": [1.49]}, "own_bonds_Å": {"C1–H2": 1.1, "C1–H3": 1.1, "C1–C4": 1.44, "C4–H5": 1.12}, "bader_charge_e": -0.77, "bader_charges_e": {"C1": -0.16, "H2": 0.04, "H3": -0.0, "C4": -0.58, "H5": 0.01, "H6": -0.08}, "work_function_eV": {"clean": 4.89, "with_it": 4.4}, "d_band_centre_of_the_bonded_atoms_when_clean_eV": -1.53, "largest_move_of_a_slab_atom_Å": 0.22, "wavenumbers_cm-1": "706i 135 240 295 345 400 450 680 785 915 946 1163 1171 1443 1888 2793 2927 3034", "structure_Å": "C1 0.00 0.00 1.93; H2 0.12 0.78 2.69; H3 0.68 -0.85 2.11; C4 -1.30 -0.24 1.37; H5 -2.10 0.25 1.97; H6 -1.55 -2.02 1.48; Ni(s) -0.08 0.72 0.01; Al(s) -2.61 0.78 -0.08; Ni(s) -1.72 -1.66 0.04"}}, "notes": ["In RPBE the reactant lies above the free molecule at this structure, so that method's rates here mean little.", "No barrier was sought between the gas and its adsorbed state."], "run_times": ["a search for a fragment's poses with the learned potential PET-MAD (70 atoms): 107 s on 16 vCPUs (AMD EPYC).", "a search for a step's saddles with the learned potential PET-MAD (70 atoms): 427 s on 16 vCPUs (AMD EPYC).", "rev-vdW-DF2 search for a saddle and its ends in our DFT code, with the learned potential PET-MAD choosing the steps, 2 runs (70 atoms): 276 to 557 s each on 16 vCPUs (AMD EPYC).", "rev-vdW-DF2 relaxation of a slab in our DFT code (64 atoms): 23 s on 16 vCPUs (AMD EPYC).", "rev-vdW-DF2 single point on a slab in our DFT code, with a search for lower electronic states, 3 runs (64 to 70 atoms): 11 to 180 s each on 16 vCPUs (AMD EPYC).", "r²SCAN+rVV10 single point on a slab in our DFT code, with a search for lower electronic states, 2 runs (64 to 70 atoms): 71 to 84 s each on 16 vCPUs (AMD EPYC).", "optB88-vdW single point on a slab in our DFT code, with a search for lower electronic states, 2 runs (64 to 70 atoms): 18 to 24 s each on 16 vCPUs (AMD EPYC).", "RPBE single point on a slab in our DFT code, with a search for lower electronic states, 2 runs (64 to 70 atoms): 17 to 23 s each on 16 vCPUs (AMD EPYC).", "searches for saddles and their ends with a learned potential, and not DFT (70 atoms): 21 s on one shared H100.", "rev-vdW-DF2 force constants of an adsorbate by finite differences in our DFT code (70 atoms): 260 s on 16 vCPUs (AMD EPYC)."]}